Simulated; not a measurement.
{"formula": "Rb3Ag2NiCl9", "space_group": "P-3m1", "property": "Bader charges", "method": {"name": "r²SCAN+U+rVV10 (U = 2.4 eV on Ni), with Bader's analysis of the density", "program": "our DFT code", "known_error": "In our tests on over 100 crystals, our DFT code's and VASP's mean charges of an element differed by 0.01 e in the median, and by about 0.3 e at most, in perchlorates, where our DFT code's match a calculation with all the electrons."}, "notes": ["Sites are numbered by element in the order of the structure's list, and are given only where an element's atoms differ by 0.05 e or more.", "A Bader charge is not an oxidation state: in a salt it's usually smaller, and in an alloy it also counts how the atoms share the space.", "Our own script averages the atoms' charges, and gives any maximum of the density on a bond between two like atoms of a non-metal or metalloid to those atoms.", "Electrons between the atoms, as in an electride, count as an atom's unless the density has a maximum there.", "The remaining notes are on the crystal's structure and ground state.", "r²SCAN+U+rVV10 can choose the wrong magnetic order, or give one to a crystal that really has none."], "caution": "The crystal's structure or ground state is in some doubt; see the notes after the results.", "values": {"mean_charges_e": {"Rb": 0.88, "Ag": 0.83, "Ni": 1.16, "Cl": -0.61}, "charges_of_unlike_sites_e": {"Cl1": -0.55, "Cl2": -0.64}, "mean_basin_volumes_Å3": {"Rb": 26.9, "Ag": 15.6, "Ni": 9.9, "Cl": 27.7}}, "structure": {"cell": {"a": 7.04, "c": 8.64}, "sites": [["Rb", "1a", 0, 0, 0], ["Rb", "2d", "1/3", "2/3", 0.3371], ["Ag", "2d", "1/3", "2/3", 0.8283], ["Ni", "1b", 0, 0, 0.5], ["Cl", "3e", 0.5, 0, 0], ["Cl", "6i", 0.1598, 0.8402, 0.66]], "relaxed_in": "r²SCAN+U+rVV10 (U = 2.4 eV on Ni)", "starting_structure": "a calculated one from the Alexandria database"}, "ground_state": {"method": "r²SCAN+U+rVV10", "program": "our DFT code", "energy_above_hull_meV_per_atom": 32, "magnetic_order": "antiferromagnetic"}, "notes_on_the_results": {"notes": ["The remaining notes are on the crystal's structure and ground state.", "The ground state's Fermi level lies about 0.5 eV below a gap of about 1.6 eV, with 4 holes between them for every 30 atoms.", "The crystal comes out as a metal with its U, which suits insulators: a U favours moments, and an order of charges or orbitals that would open a gap can be missed."]}, "run_times": {"this_property": ["Our DFT code, r²SCAN+U+rVV10 single point with Bader charges (30 atoms, 144 k-points, spin-polarised): 3.0 min on 16 vCPUs (Intel Xeon)."]}}